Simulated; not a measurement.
{"formula": "SbTeSe", "space_group": "C2/m", "property": "surface energy and work function", "of": {"face": "(1 0 0)", "termination": "Te, with Se at 0.69 Å beneath it as cut"}, "method": {"name": "r²SCAN+rVV10 on a slab", "program": "dft", "known_error": "In our r²SCAN tests, work functions were 0.2 eV too low on average and up to 0.7 (37 faces of 16 crystals), and five elements' mean surface energies within 21% of measurement; compounds' are untested."}, "notes": ["The surface stress is rough: in our test on one face of a metal, it went from 0.8 to 1.9 N/m with the mesh and the thickness.", "Layers, chains or molecules can stay where the learned potential left them, with forces under the limit, so the outer atoms' moves are unsure.", "The cut breaks 3.5 Te–Te (2.80 Å) bonds per nm², for the two new faces together.", "The slab is bare and stoichiometric. A learned potential (PET-OMat) chose its cut and starting positions, from which r²SCAN+rVV10 relaxed it. A reconstruction may have been missed, and no other thickness was tried.", "The values leave out spin–orbit coupling."], "caution": "The crystal's structure or ground state is in some doubt; see the notes after the results.", "values": {"surface_energy_J_per_m2": 0.35, "work_function_eV": 5.37, "tensile_surface_stress_averaged_over_directions_N_per_m": 0.5, "outer_atoms_move_out_from_slab_middle_A": {"Te": -0.46}}, "structure": {"cell": {"a": 14.282, "b": 4.186, "c": 6.737, "beta": 114.72}, "sites": [["Sb", "4i", 0.2295, 0, 0.2387], ["Te", "4i", 0.4181, 0, 0.0624], ["Se", "4i", 0.1349, 0, 0.4889]], "relaxed_in": "r²SCAN+rVV10", "starting_structure": "a calculated one from the Alexandria database", "slab": {"atoms": 18, "thickness_A": 19.5, "surface_cell": {"a": 4.19, "b": 6.74, "gamma": 90.0}}}, "ground_state": {"method": "r²SCAN+rVV10", "program": "dft", "energy_above_hull_meV_per_atom": 48, "magnetic_order": "none"}, "notes_on_the_results": {"notes": ["The remaining notes are on the crystal's structure and ground state.", "The ground state's bands, in r²SCAN+rVV10, touch or overlap only slightly, and that functional can close a real gap."]}, "run_times": {"this_property": ["The learned potential PET-OMat, first guess at the structure, which DFT may not use (6 atoms): 8 s on 4 vCPUs (AMD EPYC).", "The learned potential PET-OMat, screening and relaxations of candidate slabs, 3 runs (at most 128 atoms): from 72 s (1 face) to 2.8 min (14 faces) on 16 vCPUs (AMD EPYC), summing to 5.3 min.", "r²SCAN+rVV10 relaxation in a fixed cell, 4 runs (cell with vacuum): from 30 s (18 atoms, 45 k-points, 5 steps) to 2.7 min (36 atoms, 25 k-points, 9 steps) on 16 vCPUs (AMD EPYC), summing to 6.5 min.", "r²SCAN+rVV10 single point, 7 runs: from 21 s (6 atoms, 1,170 k-points) to 2.2 min (36 atoms, 56 k-points, cell with vacuum) on 16 vCPUs (AMD EPYC), summing to 6.4 min.", "r²SCAN+rVV10 single point with band energies (18 atoms, 91 k-points, bands at 32 k-points, cell with vacuum): 44 s on 16 vCPUs (AMD EPYC).", "Together these used 5.0 vCPU-hours.", "These runs were for 4 cuts of its faces together."]}}